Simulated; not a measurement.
{"property": "hyperfine couplings of a paramagnetic defect, as ESR and ENDOR would see them", "host": "4H-SiC", "formula": "SiC", "defect": "an interstitial Co", "symbol": "Co_i", "charge": 0, "spin_S": "1/2", "method": "Every coupling is calculated by DFT, and not measured, in the plane-wave PAW program VASP 6.6.1 (a patched build), with the tensors as in Szász, Hornos, Marsman and Gali (Phys. Rev. B 88, 075202). Each is under its method's name: the screened hybrid HSE06; DD-PBE0, an unscreened hybrid with a share of 1/ε∞ = 0.151 of exact exchange (with ε∞ from r²SCAN in our DFT code); the meta-GGA r²SCAN; or the GGA PBEsol. With less exact exchange a trapped carrier tends to spread further. The cell has 160 sites, on r²SCAN's lattice from our DFT code, with the Γ point alone, a cutoff of 400 eV and the PAW files C, Co_pv and Si_GW. The starting structure and the spin came from an earlier search over sites, shapes and spins, in r²SCAN and HSE06 in our DFT code. HSE06 relaxed it at that spin, aiming at forces under 0.05 eV/Å. Each method was then made self-consistent at that one structure and spin, from HSE06's orbitals. To show the one k-point's error, which is probably smaller in the hybrids, PBEsol was also run on a 2×2×2 Monkhorst–Pack mesh. The contact term includes VASP's perturbative term for the core's polarisation at C and Co, which VASP finds with a GGA's potential in every method. It leaves out the frozen core's polarisation at Si. The calculation is scalar-relativistic, with no spin–orbit coupling, and so has no g shift and no orbital term. It has no vibrations either. Nuclear spins, moments and abundances are from EasySpin's table, after Stone (IAEA INDC(NDS)-0658 and 0650).", "lab_check": "For transition-metal guests' own nuclei, the method missed its check against 28 measured couplings: HSE06's median error in a coupling's size was 39%, with 8 within 30%. DD-PBE0's was 39%, r²SCAN's 51% and PBEsol's 48%. Even the 16 d³ and d⁵ ions of V to Fe, which have little orbital moment, were all too small in size in HSE06, by 30 to 57%. The 5 d⁷ and d⁸ ions of Co, Ni and Cu, whose orbital term is left out, were all too large, by 15 to 216%. For nuclei other than transition-metal guests' own, the method passed its check against 73 measured couplings of 45 centres: HSE06's median error in a coupling's size was 7%, with 65 within 30%. DD-PBE0's was 7%, r²SCAN's 10% and PBEsol's 19%. HSE06's median error in 16 measured quadrupole couplings' sizes was 8%, and 58 of 71 centres had the point group of their source's model. Signs weren't checked, and many of the measured values were read from abstracts or from others' tables. Another 8 measured centres have no finished calculation.", "known_error": "In tests in HSE06 on a few centres, the largest coupling of the atom with the most spin changed by up to 7% in a cell twice as large (5 centres, in SiC, AlN, Si₃N₄ and HfO₂), by up to 3% with a higher cutoff and finer grids (9 centres), and by under 1% when relaxed further (10). In the first two of those tests, weaker couplings changed by up to 11% and 6%. All of those were at the Γ point. For five more centres in smaller cells of InGaZnO₄, In₂O₃ and ZnO, three of them at a mean-value point, the higher cutoff and finer grids changed none by over 4%. In narrower gaps the spin reaches further, and the errors are larger: for Se⁺ in Si, in PBEsol, 512 sites on a mesh changed the nearest Si's coupling by about 20%, and a weaker one by over a factor of two. Each PAW file was tested on a few small radicals or free ions, against all-electron X2C in PySCF in the same functional, with the coupling's operator by our own code. Each isotope below has VASP's error in a for the worst test with s-like spin, and for the worst with pure p or d spin, whose a comes from polarisation alone, where there was such a test. Those errors are percentages of the all-electron HSE06 value, and a positive one lies on the side away from zero. With p or d spin, much of r²SCAN's and PBEsol's difference from HSE06 in a is this error in the core's treatment, so b and the atoms' spins compare the functionals more fairly. The field gradients weren't tested in that way. Quadrupole couplings of B, Zn, Ga, Ge and In may be somewhat off. Searching 47 defects again, with three times the random moves, found a state that was over 0.1 eV lower at 5 of their 154 stable charges (3%), all in oxides.", "definitions": "Couplings are for H = S·A·I, with the state's whole spin S, and include the sign of the isotope's magnetic moment. The isotropic part a is the contact term. The axial part b is half of the dipolar principal value of largest size, so an axial tensor has a + 2b along its axis and a − b across it. At g = 2, 28.0 MHz splits a line by 1 mT. Vzz is the electric field gradient's principal value of largest size, and η is |Vxx − Vyy|/|Vzz|. In the methods other than HSE06, b and Vzz are from the principal values whose axes lie nearest to HSE06's. An atom's spin is the net spin, in electrons, of all the space that is nearer to it than to any other atom, so a vacancy's is shared among its neighbours. The parts by angular momentum are those within its PAW sphere, which misses much of a diffuse orbital and can take in some of a neighbour's. Places are in Å from the defect's middle. They and the axes are in the Cartesian frame of the primitive cell below. A small v is a vacancy.", "notes": ["In the search this charge was never the lowest, at any Fermi level in the gap, so it would be seen only out of equilibrium, as after light or irradiation.", "Spin lies in the d shell of Co. Except in high-spin d⁵ and octahedral d³, the missing orbital term can change its couplings by up to a factor of three, or even their sign."], "structure_in_HSE06": {"in_words": "One Co lies between the sites, with 4 C at 1.94 to 2.03 Å and 6 Si at 2.20 to 2.32 Å.", "atoms_as_element_x_y_z_spin": ["Co 0.00 0.00 0.00 0.87", "C -1.59 -0.97 0.54 0.05", "C 0.03 1.89 0.59 0.00", "C 1.64 -0.95 0.57 0.05", "C 0.02 -0.03 -2.03 0.01", "Si -1.55 0.95 1.24 0.01", "Si 1.60 0.92 1.24 0.01", "Si 0.04 -1.86 1.25 -0.01", "Si 0.03 1.82 -1.36 0.00", "Si -1.58 -0.93 -1.40 -0.01", "Si 1.62 -0.93 -1.38 -0.01"]}, "spin_on_all_atoms_by_element": {"HSE06": {"C": 0.14, "Co": 0.87, "Si": -0.01}, "DD-PBE0": {"C": 0.2, "Co": 0.78, "Si": 0.02}, "r²SCAN": {"C": 0.24, "Co": 0.74, "Si": 0.02}, "PBEsol": {"C": 0.37, "Co": 0.55, "Si": 0.08}, "PBEsol on the mesh": {"C": 0.34, "Co": 0.58, "Si": 0.08}}, "isotopes": {"⁵⁹Co": {"I": "7/2", "γ/2π_MHz/T": 10.077, "Q_barn": 0.42, "natural_abundance_percent": 100.0, "tests_on_radicals": {"with pure d spin": {"all_electron_a_in_HSE06_MHz": -307, "VASP's_error_percent": {"HSE06": 6, "r²SCAN": 34, "PBEsol": 7}}}}, "²⁹Si": {"I": "1/2", "γ/2π_MHz/T": -8.465, "natural_abundance_percent": 4.6832, "tests_on_radicals": {"with s-like spin": {"all_electron_a_in_HSE06_MHz": -416, "VASP's_error_percent": {"HSE06": 1, "r²SCAN": -5, "PBEsol": 2}}, "with pure p spin": {"all_electron_a_in_HSE06_MHz": -145, "VASP's_error_percent": {"HSE06": 3, "r²SCAN": -15, "PBEsol": 8}}, "VASP's_error_in_b_in_HSE06_percent": -1}}, "¹³C": {"I": "1/2", "γ/2π_MHz/T": 10.708, "natural_abundance_percent": 1.07, "tests_on_radicals": {"with s-like spin": {"all_electron_a_in_HSE06_MHz": 288, "VASP's_error_percent": {"HSE06": 1, "r²SCAN": 9, "PBEsol": 5}}, "with pure p spin": {"all_electron_a_in_HSE06_MHz": 83.2, "VASP's_error_percent": {"HSE06": 5, "r²SCAN": 40, "PBEsol": 19}}, "VASP's_error_in_b_in_HSE06_percent": 3}}}, "about_the_shells": "No symmetry was imposed on the runs. The approximate point group has those of the crystal's operations that keep the nearby atoms within 0.07 Å (0.2 Å in a flexible network, if its bonds match), and the main spins and their couplings within 15%, in HSE06 or on a mesh if one was run. Spins and tensors are averaged over it, since the supercell and its k-point often have less symmetry than the defect. Where they split like nuclei by more than that, the group found is too low. A shell is the nuclei of one element that lie about as far from the defect's middle and whose principal values match within about 5% of the largest, by symmetry or by chance. Its values are their mean, and its place, neighbours and axis are those of one of them. Only the defect's own atoms, those with the most spin and the most strongly coupled are given, and none that lies nearly as close to the defect's image in the next cell. The values are for one frozen structure, whose spin can be gathered on fewer atoms than ESR finds. A real centre that hops or tunnels between like distortions shows their average, and one on another of the host's sites may differ.", "approximate_point_group": "Cs", "shells": [{"nucleus": "⁵⁹Co", "count": 1, "role": "the defect's own and the one with the most spin in HSE06", "place_Å": "0.00 0.00 0.00", "neighbours": "4 C at 1.94 to 2.03 Å and 6 Si at 2.20 to 2.32 Å", "spin_on_each_atom": {"HSE06": 0.872, "DD-PBE0": 0.777, "r²SCAN": 0.737, "PBEsol": 0.553, "PBEsol on the mesh": 0.583}, "spin_in_its_sphere_in_HSE06": {"s": 0.002, "p": 0.016, "d": 0.845}, "isotropic_a_MHz": {"HSE06": -125, "DD-PBE0": -110, "r²SCAN": -99.6, "PBEsol": -78.8, "PBEsol on the mesh": -81.1}, "core's_part_of_a_in_HSE06_MHz": -211, "axial_b_MHz": {"HSE06": -123, "DD-PBE0": -117, "r²SCAN": -102, "PBEsol": -89.7, "PBEsol on the mesh": -94.6}, "principal_values_in_HSE06_MHz": [-371, -125, 120], "quadrupole_coupling_eQVzz/h_MHz": {"HSE06": 120, "DD-PBE0": 109, "r²SCAN": 105, "PBEsol": 79.8, "PBEsol on the mesh": 86.3}, "η_in_HSE06": 0.79}, {"nucleus": "²⁹Si", "count": 1, "place_Å": "0.03 3.59 1.20", "from_the_nearest_atom_with_the_most_spin_Å": 3.79, "neighbours": "4 C at 1.81 to 1.89 Å", "spin_on_each_atom": {"HSE06": 0.005, "DD-PBE0": 0.007, "r²SCAN": 0.009, "PBEsol": 0.01, "PBEsol on the mesh": 0.011}, "spin_in_its_sphere_in_HSE06": {"s": 0.003, "p": 0.005}, "isotropic_a_MHz": {"HSE06": -24.5, "DD-PBE0": -23.4, "r²SCAN": -23.9, "PBEsol": -17.8, "PBEsol on the mesh": -23.4}, "axial_b_MHz": {"HSE06": -2.2, "DD-PBE0": -2.59, "r²SCAN": -2.86, "PBEsol": -3.11, "PBEsol on the mesh": -3.28}, "principal_values_in_HSE06_MHz": [-28.9, -22.3, -22.2], "axis_of_b_in_HSE06": "0.00 0.95 0.31"}, {"nucleus": "¹³C", "count": 2, "place_Å": "1.64 -0.95 0.57", "from_the_nearest_atom_with_the_most_spin_Å": 1.98, "neighbours": "4 Si at 1.82 to 1.99 Å and 1 Co at 1.98 Å", "spin_on_each_atom": {"HSE06": 0.055, "DD-PBE0": 0.066, "r²SCAN": 0.072, "PBEsol": 0.084, "PBEsol on the mesh": 0.086}, "spin_in_its_sphere_in_HSE06": {"s": 0.002, "p": 0.03}, "isotropic_a_MHz": {"HSE06": 2.74, "DD-PBE0": 2.47, "r²SCAN": 9.61, "PBEsol": 2.79, "PBEsol on the mesh": 2.99}, "core's_part_of_a_in_HSE06_MHz": -6.72, "axial_b_MHz": {"HSE06": 5.38, "DD-PBE0": 6.32, "r²SCAN": 6.97, "PBEsol": 7.5, "PBEsol on the mesh": 7.92}, "principal_values_in_HSE06_MHz": [13.5, -5.58, 0.3], "axis_of_b_in_HSE06": "0.19 0.98 0.11"}, {"nucleus": "²⁹Si", "count": 1, "place_Å": "0.04 -1.86 1.25", "from_the_nearest_atom_with_the_most_spin_Å": 2.24, "neighbours": "4 C at 1.86 to 1.98 Å and 1 Co at 2.24 Å", "spin_on_each_atom": {"HSE06": -0.009, "DD-PBE0": -0.004, "r²SCAN": -0.007, "PBEsol": 0.004, "PBEsol on the mesh": 0.003}, "spin_in_its_sphere_in_HSE06": {"s": -0.001, "p": -0.006, "d": 0.002}, "isotropic_a_MHz": {"HSE06": 11.5, "DD-PBE0": 10.9, "r²SCAN": 12.1, "PBEsol": 8.13, "PBEsol on the mesh": 9.17}, "axial_b_MHz": {"HSE06": -0.24, "DD-PBE0": -0.13, "r²SCAN": -0.22, "PBEsol": -0.03, "PBEsol on the mesh": -0.25}, "principal_values_in_HSE06_MHz": [11.8, 11.7, 11.0], "axis_of_b_in_HSE06": "0.00 -0.52 0.86"}, {"nucleus": "¹³C", "count": 1, "place_Å": "0.03 1.89 0.59", "from_the_nearest_atom_with_the_most_spin_Å": 1.98, "neighbours": "4 Si at 1.81 to 1.95 Å and 1 Co at 1.98 Å", "spin_on_each_atom": {"HSE06": -0.001, "DD-PBE0": 0.011, "r²SCAN": 0.017, "PBEsol": 0.035, "PBEsol on the mesh": 0.027}, "spin_in_its_sphere_in_HSE06": {"s": -0.001, "p": -0.001}, "isotropic_a_MHz": {"HSE06": -6.31, "DD-PBE0": -4.37, "r²SCAN": -2.97, "PBEsol": -1.53, "PBEsol on the mesh": -1.79}, "core's_part_of_a_in_HSE06_MHz": -0.15, "axial_b_MHz": {"HSE06": 2.14, "DD-PBE0": 2.64, "r²SCAN": 3.12, "PBEsol": 3.77, "PBEsol on the mesh": 3.96}, "principal_values_in_HSE06_MHz": [-9.49, -7.41, -2.03], "axis_of_b_in_HSE06": "0.00 0.93 0.36"}, {"nucleus": "²⁹Si", "count": 2, "place_Å": "1.60 0.92 1.24", "from_the_nearest_atom_with_the_most_spin_Å": 2.22, "neighbours": "4 C at 1.87 to 1.99 Å and 1 Co at 2.22 Å", "spin_on_each_atom": {"HSE06": 0.005, "DD-PBE0": 0.01, "r²SCAN": 0.012, "PBEsol": 0.018, "PBEsol on the mesh": 0.018}, "spin_in_its_sphere_in_HSE06": {"p": 0.008}, "isotropic_a_MHz": {"DD-PBE0": 4.83, "r²SCAN": 2.27, "PBEsol": 3.21, "PBEsol on the mesh": 2.9}, "axial_b_MHz": {"HSE06": -4.42, "DD-PBE0": -4.65, "r²SCAN": -4.75, "PBEsol": -4.8, "PBEsol on the mesh": -4.78}, "principal_values_in_HSE06_MHz": [9.36, 8.74, -4.2], "axis_of_b_in_HSE06": "-0.63 0.76 -0.14"}, {"nucleus": "¹³C", "count": 1, "place_Å": "0.02 -0.03 -2.03", "from_the_nearest_atom_with_the_most_spin_Å": 2.03, "neighbours": "4 Si at 1.84 to 1.97 Å and 1 Co at 2.03 Å", "spin_on_each_atom": {"HSE06": 0.014, "DD-PBE0": 0.018, "r²SCAN": 0.023, "PBEsol": 0.029, "PBEsol on the mesh": 0.027}, "spin_in_its_sphere_in_HSE06": {"s": 0.001, "p": 0.009}, "isotropic_a_MHz": {"HSE06": 4.68, "DD-PBE0": 3.56, "r²SCAN": 6.58, "PBEsol": 2.26, "PBEsol on the mesh": 2.33}, "core's_part_of_a_in_HSE06_MHz": -1.9, "axial_b_MHz": {"HSE06": -2.22, "DD-PBE0": -2.16, "r²SCAN": -2.4, "PBEsol": -2.13, "PBEsol on the mesh": -2.06}, "principal_values_in_HSE06_MHz": [7.9, 5.89, 0.25], "axis_of_b_in_HSE06": "1.00 0.00 0.00"}, {"nucleus": "¹³C", "count": 2, "place_Å": "3.11 -3.56 0.56", "from_the_nearest_atom_with_the_most_spin_Å": 4.76, "neighbours": "4 Si at 1.88 to 1.89 Å", "spin_on_each_atom": {"HSE06": 0.007, "DD-PBE0": 0.009, "r²SCAN": 0.012, "PBEsol": 0.016, "PBEsol on the mesh": 0.014}, "spin_in_its_sphere_in_HSE06": {"s": 0.001, "p": 0.004}, "isotropic_a_MHz": {"PBEsol": 5.08, "PBEsol on the mesh": 7.61}, "core's_part_of_a_in_HSE06_MHz": -0.86, "axial_b_MHz": {"HSE06": 0.96, "DD-PBE0": 1.16, "r²SCAN": 1.39, "PBEsol": 1.76, "PBEsol on the mesh": 1.54}, "principal_values_in_HSE06_MHz": [6.55, 3.74, 3.61], "axis_of_b_in_HSE06": "-0.44 0.90 0.06"}], "agreement_between_methods": {"about": "Each is against HSE06. The overlap is 1 − Σ|s − s′|/Σ(|s| + |s′|) over all atoms, and is 1 where their spins are the same. The counts and the mean are over the shells above that have a principal value of 5 MHz or more in HSE06, and the mean is of the changes' sizes, in the principal value whose axis lies nearest to that of HSE06's largest.", "DD-PBE0": {"overlap_of_the_atoms'_spins": 0.91, "shells_with_the_same_sign_of_a": "8 of 8", "same_strongest_shell": true, "mean_change_in_the_largest_principal_value_percent": 8}, "r²SCAN": {"overlap_of_the_atoms'_spins": 0.88, "shells_with_the_same_sign_of_a": "8 of 8", "same_strongest_shell": true, "mean_change_in_the_largest_principal_value_percent": 28}, "PBEsol": {"overlap_of_the_atoms'_spins": 0.7, "shells_with_the_same_sign_of_a": "8 of 8", "same_strongest_shell": true, "mean_change_in_the_largest_principal_value_percent": 23}}, "host_crystal": {"space_group": "P6_3mc", "primitive_cell_Å": ["3.0779 0.0000 0.0000", "-1.5390 2.6655 0.0000", "0.0000 0.0000 10.0772"], "supercell_matrix": [[0, 4, 0], [2, -1, -1], [-5, -2, 0]], "nearest_image_Å": 12.3}, "run_times": ["a rough start in PBEsol or PBEsol+U, an HSE06 relaxation, and the couplings in HSE06 and then in the three other methods, and in PBEsol on a mesh, in VASP (161 atoms): 4,294 s on 16 vCPUs (AMD EPYC)."]}